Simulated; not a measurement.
{"formula": "Cu2InAlS4", "space_group": "I-4", "property": "piezoelectric response", "method": {"name": "r²SCAN, from the Berry phases and stresses of strained cells, the Born charges and the vibrations at Γ, at 0 K", "program": "dft", "known_error": "In our tests of r²SCAN on three crystals like wurtzite, d₃₃ was 2 to 20% from the measured one, and a soft crystal's coefficients, or those whose electrons' and atoms' parts largely cancel, can be much further off."}, "notes": ["The coefficients are the independent ones of one domain, in Voigt's notation, with x along a and y in the plane of a and b. e is for a held strain, and d for a free crystal.", "The remaining notes are on the crystal's structure and ground state.", "r²SCAN puts Cu's and Ag's filled d levels too high, so such a compound's gap is typically 0.6 to 1.1 eV too narrow, and can close."], "caution": "Some of these results are doubtful; see the notes after them.", "values": {"largest_longitudinal_e_C_per_m2": 0.26, "largest_longitudinal_d_pC_per_N": 3.0, "largest_shear_d_pC_per_N": 6.0, "size_of_hydrostatic_d_pC_per_N": 0.0, "largest_longitudinal_g_mV_m_per_N": 36.2, "largest_thickness_coupling_k2_percent": 0.6, "largest_shear_thickness_coupling_k2_percent": 1.5, "largest_clamped_film_e31f_C_per_m2": 0.26, "largest_harvesting_figure_GPa": 0.8, "e_C_per_m2": {"e14": -0.22, "e15": 0.01, "e31": -0.01, "e36": -0.26}, "d_pC_per_N": {"d14": -4.9, "d15": 0.3, "d31": -0.3, "d36": -6.0}, "elastic_constants_GPa": {"C11": 105, "C12": 65.6, "C13": 68.5, "C33": 108, "C44": 44.1, "C66": 42.9, "C16": -0.7}}, "structure": {"cell": {"a": 5.406, "c": 10.805}, "sites": [["Cu", "2a", 0, 0, 0], ["Cu", "2c", 0, 0.5, 0.25], ["In", "2b", 0, 0, 0.5], ["Al", "2d", 0, 0.5, 0.75], ["S", "8g", 0.2319, 0.2399, 0.8674]], "relaxed_in": "r²SCAN", "starting_structure": "a calculated one from the Materials Project"}, "ground_state": {"method": "r²SCAN", "program": "dft", "energy_above_hull_meV_per_atom": 5, "magnetic_order": "none"}, "notes_on_the_results": {"notes": ["The longitudinal e is largest in size along (x, y, z) = (0.58, 0.58, 0.58), at −0.26 C/m². Of that, +0.67 comes from the electrons with the atoms held, and −0.93 from the atoms' shifts.", "A plate's most nearly longitudinal thickness vibration has a coupling k² of up to 0.6%, with the plate's normal along (x, y, z) = (0.58, 0.58, 0.57). Along it, the static permittivity with the cell held is 9.3, and the stiffness against stretching is 139 GPa. A shear thickness vibration's k² is up to 1.5%, with the normal along (x, y, z) = (0.71, 0.00, 0.70). Its motion is along (x, y, z) = (0.00, 1.00, 0.01), with an e of 0.24 C/m² in size and a stiffness at zero field of 43.5 GPa. The static permittivity along that normal is 9.4.", "In a film that its substrate holds in the plane, the transverse coefficient e₃₁,f, which is the charge on its faces for a stretch in the plane, is up to 0.26 C/m² in size, with the film's normal along c. With that normal, e₃₁,f is −0.26 C/m² for a stretch along (x, y, z) = (0.72, 0.70, 0.00), against +0.26 for one across that. Of the −0.26, +0.59 comes from the electrons with the atoms held, and −0.85 from the atoms' shifts. The harvesting figure e₃₁,f²/ε is up to 0.8 GPa, with the normal along c, where the film's relative permittivity is 9.7.", "In size, the largest longitudinal d is 3.0 pC/N, along (x, y, z) = (0.58, 0.58, 0.58). The largest voltage coefficient g of a plate with electrodes on its faces, which is d over the free crystal's permittivity, both along its normal, is 36.2 mV m/N, along (x, y, z) = (0.58, 0.58, 0.57). The largest shear coefficient of any cut is 6.0 pC/N in size, with the field along c, and the shear in the plane normal to the field. The crystal isn't polar, so an equal pressure on all sides gives no polarisation.", "The electrons' and the atoms' parts largely cancel, so e and the figures that follow from it are rough."]}, "run_times": {"this_property": ["r²SCAN DFPT Γ-point phonons, permittivity and Born charges with their ground state (8 atoms, 128 k-points, further k-points of its own for the field's response): 32 s on 16 vCPUs (AMD EPYC 9R45).", "r²SCAN single point with Berry-phase polarisation, 5 runs (8 atoms, 6×6×6 k-mesh): 16 to 68 s each on 4 vCPUs, summing to 3.1 min.", "Together these used 21 vCPU-minutes."]}}